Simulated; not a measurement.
{"formula": "EuRu4B4", "space_group": "I4_1/acd", "property": "relaxed structure and formation energy", "method": {"name": "r²SCAN", "program": "dft", "known_error": "On alloys and other crystals with few anions or none in our tests, it missed measured formation enthalpies by 0.05 eV per atom and volumes by 1.5% on average. Its competing phases and elements may have used any of our builds. Put on one zero, their energies agreed within 0.13 meV per atom in nine of ten, but about one magnetic run in fifty ended in another state."}, "notes": ["A learned potential took the relaxation's first steps, and DFT finished it. No distortion of lower symmetry was looked for, except any that an order of spins or orbitals brings, so the crystal may be unstable against one.", "The hull is built from a list of measured and predicted phases of these elements, in the same method. Most of those were relaxed by a learned potential and then loosely by DFT, which in a few left the potential's cell as it was.", "In our tests the cohesive energies of 22 transition metals missed by 0.4 eV per atom on average, and a compound carries its elements' errors in proportion.", "The states at the Fermi level are averaged over about 0.1 eV.", "A real form can lie above another if it is made at high pressure or temperature. DFT can also misrank two forms, as r²SCAN puts rutile above anatase, and hcp Co above bcc.", "r²SCAN puts Eu's filled 4f levels too high, which narrows the gap of a compound of divalent Eu or closes it, and its volume can be 5% too small. It also binds trivalent Eu too weakly, by about 0.6 eV for each Eu atom beyond its usual error, in our test against measurement.", "r²SCAN can choose the wrong magnetic order in a metal."], "caution": "Some of these results are doubtful; see the notes after them.", "structure": {"origin_choice": 2, "cell": {"a": 7.491, "c": 15.041}, "sites": [["Eu", "8b", 0, 0.25, 0.125], ["Ru", "32g", 0.1148, 0.1033, 0.437], ["B", "32g", 0.1416, 0.0834, 0.2937]], "relaxed_in": "r²SCAN", "before_relaxation": {"source": "a calculated one from the Materials Project", "space_group": "I4_1/acd", "origin_choice": 2, "cell": {"a": 7.527, "c": 15.131}, "sites": [["Eu", "8b", 0, 0.25, 0.125], ["Ru", "32g", 0.114, 0.1014, 0.4369], ["B", "32g", 0.1385, 0.0806, 0.2938]]}}, "values": {"formation_energy_eV_per_atom": -0.399, "energy_above_hull_meV_per_atom": 59, "cohesive_energy_eV_per_atom": 6.19, "band_gap_eV": 0.0, "states_at_fermi_level_per_eV_per_atom": 0.88, "unenhanced_sommerfeld_coefficient_mJ_per_K2_per_mol_of_atoms": 2.07, "density_g_per_cm3": 9.44, "volume_Å3_per_atom": 11.72, "magnetic_order": "ferromagnetic", "kind_of_order_is_decided_in_this_method": false, "net_moment_μB_per_formula_unit": 5.68, "dimensions_of_bonding": 3, "is_polar": false, "nearest_neighbours_Å": {"B–B": 1.81, "Ru–B": 2.13, "Eu–Ru": 2.93}, "neighbours": {"Eu": "12 Ru (4 at 2.93, 4 at 3.15 and 4 at 3.23 Å) and 12 B (4 at 2.98, 4 at 3.02 and 4 at 3.20 Å)", "Ru": "5 B at 2.13 to 2.30 Å, 6 Ru at 2.72 to 3.14 Å and 3 Eu (1 at 2.93, 1 at 3.15 and 1 at 3.23 Å)", "B": "1 B at 1.81 Å, 5 Ru at 2.13 to 2.30 Å and 3 Eu (1 at 2.98, 1 at 3.02 and 1 at 3.20 Å)"}, "lowest_mixture_of_other_formulas": [{"formula": "Eu2Ru7B8", "space_group": "P4_2/m", "share_of_atoms": 0.944, "formation_energy_eV_per_atom": -0.485, "structure_is_by_analogy": true}, {"formula": "Ru", "share_of_atoms": 0.056}], "energy_above_that_mixture_meV_per_atom": 59}, "notes_on_the_results": {"notes": ["The formation energy is relative to distorted bcc Eu (antiferromagnetic in r²SCAN), hcp Ru and α-rhombohedral B.", "Another structure of this formula, one built by analogy with a form of LaRu₄B₄, in space group P4_2/n, lies 50 meV per atom below the crystal. That structure has a formation energy of −0.449 eV per atom and 12.5 Å³ per atom, and is listed with 18 atoms in its primitive cell. On its own mesh of k-points, that structure's gap is zero in r²SCAN.", "The relaxed crystal is itself among the listed phases, one from the Materials Project, and the Materials Project or the COD lists a sample in its space group.", "The magnetic order is undecided, since the lowest states are too close to rank with confidence."]}, "run_times": {"relaxation_and_ground_state": ["The learned potential PET-OMat, first guess at the structure, which DFT may not use (36 atoms): 10 s on 4 vCPUs (Intel Xeon).", "r²SCAN single point (36 atoms, 3×3×3 k-mesh, spin-polarised): 25 s on 4 vCPUs (AMD EPYC).", "r²SCAN single point, 13 runs (spin-polarised): from 14 s (36 atoms, 75 k-points, light settings) to 1.8 min (72 atoms, 64 k-points, light settings) on 16 vCPUs, summing to 9.4 min.", "r²SCAN relaxation, 3 runs (36 atoms, spin-polarised): from 34 s (5×5×5 k-mesh, 6 steps) to 91 s (200 k-points, 4 steps) on 16 vCPUs, summing to 2.8 min.", "r²SCAN single point with band energies (36 atoms, 200 k-points, bands at 70 k-points, spin-polarised): 68 s on 16 vCPUs (AMD EPYC).", "Together these used 3.6 vCPU-hours."]}}